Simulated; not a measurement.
{"formula": "K2MoO3(SeO3)", "space_group": "P2_1/c", "property": "relaxed structure and formation energy", "method": {"name": "r²SCAN", "program": "dft", "known_error": "On oxides and halides in our tests, it missed measured formation enthalpies by 0.07 eV per atom and volumes by 1% on average. Its competing phases and elements may have used any of our builds. Put on one zero, their energies agreed within 0.13 meV per atom in nine of ten, but about one magnetic run in fifty ended in another state."}, "notes": ["A learned potential took the relaxation's first steps, and DFT finished it. No distortion of lower symmetry was looked for, except any that an order of spins or orbitals brings, so the crystal may be unstable against one.", "The hull is built from a list of measured and predicted phases of these elements, in the same method. Most of those were relaxed by a learned potential and then loosely by DFT, which in a few left the potential's cell as it was.", "In our tests the cohesive energies of 22 transition metals missed by 0.4 eV per atom on average, and a compound carries its elements' errors in proportion.", "A label such as K1 counts that element's sites, in the structure's order.", "The formation energy is relative to bcc K, bcc Mo, trigonal Se and O₂ molecules.", "Our list of phases has no other structure of this formula, so none was compared.", "In a wide-gap oxide of Ti, V, Nb, Ta, Mo or W, the gap in r²SCAN is typically 0 to 15% below the measured edge of absorption, by our tests."], "values": {"formation_energy_eV_per_atom": -1.854, "energy_above_hull_meV_per_atom": 0, "cohesive_energy_eV_per_atom": 4.54, "band_gap_eV": 3.8, "gap_is_direct": false, "least_direct_gap_eV": 3.83, "density_g_per_cm3": 3.54, "volume_Å3_per_atom": 16.39, "magnetic_order": "none", "dimensions_of_bonding": 3, "is_polar": false, "nearest_neighbours_Å": {"Se–O": 1.66, "Mo–O": 1.74, "K–O": 2.68}, "neighbours": {"K1": "8 O at 2.68 to 3.24 Å [2 more O at 3.51 to 3.52 Å]", "K2": "9 O at 2.72 to 3.42 Å and 1 Se at 3.42 Å [1 more Se at 3.72 Å]", "Mo": "6 O (3 at 1.74 to 1.78 and 3 at 2.13 to 2.37 Å) [MoO₆ octahedron, uneven bonds, angles 70 to 104°]", "Se": "3 O (1 at 1.66, 1 at 1.74 and 1 at 1.75 Å) and 1 K at 3.42 Å", "O1": "1 Se at 1.66 Å and 4 K at 2.68 to 3.42 Å", "O2": "1 Se at 1.75 Å, 1 Mo at 2.13 Å (Se–O–Mo 100°) and 3 K (1 at 2.76, 1 at 3.03 and 1 at 3.22 Å)", "O3": "2 Mo at 1.78 and 2.37 Å (104° apart) and 2 K at 2.70 and 3.24 Å", "O4": "1 Mo at 1.74 Å and 4 K (2 at 2.72 to 2.73 and 2 at 3.08 to 3.12 Å)", "O5": "1 Se at 1.74 Å, 1 Mo at 2.17 Å (Se–O–Mo 99°) and 2 K at 2.84 and 2.85 Å", "O6": "1 Mo at 1.74 Å and 2 K at 2.72 and 2.83 Å"}, "shortest_distances_of_other_pairs_Å": {"Mo–Mo": 3.29, "K–Mo": 3.59, "K–K": 3.79}, "lowest_mixture_of_other_formulas": [{"formula": "K2Mo2O7", "space_group": "P-1", "share_of_atoms": 0.55, "formation_energy_eV_per_atom": -2.25, "structure_is_from": "the Materials Project"}, {"formula": "K2Se2O5", "space_group": "Pbca", "share_of_atoms": 0.45, "formation_energy_eV_per_atom": -1.367, "structure_is_from": "the Materials Project"}], "energy_above_that_mixture_meV_per_atom": -2}, "measured": ["Measured at an unlisted temperature: a = 6.118 Å, b = 15.395 Å, c = 7.581 Å and β = 112.39° (Porter and Halasyamani, Journal of Solid State Chemistry 174, 441, 2003; COD 1536734). The relaxed volume is 0.7% smaller. In the measured cell, the relaxed fractional coordinates put every atom within 0.06 Å of its measured place.", "Measured: volume 16.50 Å³/atom (diffraction)."], "structure": {"cell": {"a": 6.097, "b": 15.323, "c": 7.588, "beta": 112.36}, "sites": [["K", "4e", 0.1088, 0.0553, 0.3135], ["K", "4e", 0.3535, 0.699, 0.1092], ["Mo", "4e", 0.4639, 0.0627, 0.8151], ["Se", "4e", 0.1013, 0.1731, 0.8814], ["O", "4e", 0.0529, 0.2291, 0.281], ["O", "4e", 0.1044, 0.1048, 0.6982], ["O", "4e", 0.2883, 0.5192, 0.4924], ["O", "4e", 0.3716, 0.5226, 0.151], ["O", "4e", 0.4073, 0.1632, 0.9946], ["O", "4e", 0.4118, 0.6369, 0.7933]], "relaxed_in": "r²SCAN", "before_relaxation": {"source": "a measured one from the Crystallography Open Database", "space_group": "P2_1/c", "cell": {"a": 6.118, "b": 15.395, "c": 7.581, "beta": 112.39}, "sites": [["K", "4e", 0.1104, 0.0574, 0.3111], ["K", "4e", 0.3568, 0.6994, 0.1104], ["Mo", "4e", 0.4596, 0.0619, 0.8142], ["Se", "4e", 0.1001, 0.1732, 0.8796], ["O", "4e", 0.0538, 0.2301, 0.277], ["O", "4e", 0.1001, 0.104, 0.699], ["O", "4e", 0.2883, 0.5203, 0.494], ["O", "4e", 0.3703, 0.5235, 0.1513], ["O", "4e", 0.4023, 0.1627, 0.995], ["O", "4e", 0.422, 0.636, 0.7967]]}}, "notes_on_the_results": {"notes": ["Through its 6 O, Mo shares edges with 1 Mo and 1 Se. Through its 3 O, Se shares an edge with 1 Mo. That count leaves out K.", "The relaxed crystal is itself among the listed phases, one from the Materials Project, and the Materials Project or the COD lists a sample in its space group.", "No moments survive from a start with parallel spins.", "The band gap is indirect, from the zone-boundary point k = (0.5, 0, 0) to a point near k = (0.5, 0, −0.42). The least direct gap lies at the zone-boundary point k = (0.5, 0, 0). Here k is in the reciprocal axes of the conventional cell."]}, "run_times": {"relaxation_and_ground_state": ["The learned potential PET-MAD, first guess at the structure, which DFT may not use (40 atoms): 22 s on 4 vCPUs (AMD EPYC).", "r²SCAN single point, 2 runs (40 atoms): 18 s (18 k-points, spin-polarised) and 23 s (72 k-points) on 16 vCPUs (AMD EPYC).", "r²SCAN relaxation (40 atoms, 18 k-points, 6 steps): 22 s on 16 vCPUs (AMD EPYC).", "r²SCAN single point with band energies, 3 runs (40 atoms, 18 k-points): from 21 s (bands at 45 k-points) to 34 s (bands at 58 k-points) on 16 vCPUs (AMD EPYC), summing to 76 s.", "Together these used 39 vCPU-minutes."]}}